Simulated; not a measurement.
{"material": "Sb on AlGaAs₂(110)", "family": "semiconductors under one contact", "design": {"semiconductor": "AlGaAs2", "face": "(110)", "contact": "Sb"}, "name": "Sb on AlGaAs₂(110)", "semiconductor": "AlGaAs2", "semiconductor_face": "(110)", "contact": "Sb", "contact_structure": "arsenic type", "contact_space_group": "R-3m", "spin": "none, so any magnetic order is left out", "terminating_element": null, "segregated_element": null, "method": "Periodic cells of alternating semiconductor and contact, each with two interfaces and its own orientation of the contact, which takes the strain. The learned potential PET-MAD chose each cell's endings and arrangement. Our DFT code then relaxed all but the semiconductor's middle in r²SCAN (PAW, 480 eV). A barrier joins r²SCAN's Fermi level to the bulk's HSE06 band edges through the electrostatic potential in that middle, with spin–orbit coupling in the valence edge. It and the interface energy are means of the cell's two interfaces. The interface energy is against the bulk semiconductor and the strained contact, whose strain energy is the learned potential's, at the chemical potentials given, which are in the middle of any range that is left free, and against the pure element for any added atoms. That with no reservoir has each cell at the potentials that favour it least, of those that the two crystals allow with the difference between the two mixed elements held as given. A relaxation has settled once its forces are under 0.12 eV/Å and the next step promises under 0.03 eV, or once they are under 0.35 eV/Å and two steps have gained under 0.03 eV.", "check_against_measurements": {"summary": "The calculated electron barriers were compared with 84 published values, for cleanly laid metals and a few silicides on 16 semiconductors, and their difference between two semiconductors under one contact was 0.42 eV off (root mean square), or 0.38 eV without two partly finished cases. Diamond, SiC, GaN and ZnO were then set aside, as their barriers had been 0.6 to 1.2 eV off in separate checks of changing the contact, and on the other eleven it was 0.30 eV off, against 0.58 eV for predicting none, with barriers that were 0.16 eV too low on average, and nearly 0.4 eV on ZnS, ZnTe and CdTe. The difference between two contacts on one III–V crystal was worse than predicting none, and so was that between two nitrides or other such compounds on Si or Ge. On Ge, counting a later comparison, six of the seven contacts that were calculated under 0.35 eV measure 0.49 to 0.60. The ordered alloys, InAs, GaSb, AlSb, AlP, BP, BAs, BeTe, CdSe, the polar faces of CdS, compound contacts on any of these but Si and Ge, hole barriers, interface energies and the effect of changing the face are unchecked.", "properties": {"electron barrier": {"bar": "missed, with an error in a change of 0.42 eV, against a bar of 0.40 and 1.50 for predicting no change, once two partly finished cases are counted", "least_change_taken_as_resolved": "0.45 eV"}}, "failed": {"a barrier's change between two contacts on one III–V crystal": "an error in a change of 0.22 eV, against a bar of 0.40 and 0.17 for predicting no change", "a barrier's change between two nitrides or other such compounds on Si or Ge": "an error in a change of 0.36 eV, against a bar of 0.40 and 0.26 for predicting no change"}}, "notes": ["arsenic's chemical potential is against its layers as r²SCAN relaxed them, which lie much further apart than in grey arsenic", "every interface is clean and at 0 K; the search lets the outer 3 to 4 Å of each crystal mix, which for a reactive metal can take up most or all of the contact, as that may be only 11 Å thick", "the search is short and can miss the lowest arrangement, and the barriers have no image lowering or band bending", "the k-mesh is shifted to leave out the zone's centre, so states at a band's very edge aren't sampled; a negative barrier means that the Fermi level lies in the band, and its size is rough", "VASP supplied the band edges' small steps from the k-mesh to the true extrema, and the spin–orbit shift", "the two mixed elements' chemical potentials differ as the energies of formation of AlAs and GaAs do, or as nearly as the contact allows", "AlGaAs₂ is an ordered crystal, which stands for the alloy with equal parts", "a parent compound's calculated gap is 0.2 to 0.4 eV too narrow, so this crystal's is probably narrower than the real alloy's"], "electron_barrier_eV": 0.79, "hole_barrier_eV": 0.95, "hse06_band_gap_eV": 1.74, "interface_energy_J_per_m2": 0.67, "interface_energy_with_no_reservoir_J_per_m2": 0.69, "values_are": "means over the cells", "cells_without_a_result": 0, "barrier_standard_error_eV": 0.07, "barrier_standard_error_is": "from the 0.14 eV by which such a contact's cells usually scatter", "chemical_potentials_against_the_elements_eV": {"Al": -0.79, "Ga": -0.45, "As": -0.45, "Sb": 0.0}, "cells": [{"contact_face": "(0001)", "contact_strains_percent": [6.8, 4.4], "area_angstrom2": 91.0, "formula": "Al28As56Ga28Sb45", "electron_barrier_eV": 0.94, "hole_barrier_eV": 0.8, "interface_energy_J_per_m2": 0.51, "k_mesh": [4, 2, 1], "largest_force_eV_per_angstrom": 0.051, "relaxation_settled": true, "thickest_mixed_layer_angstrom": 0.0, "contact_atoms": 45, "contact_atoms_over_3.6_angstrom_from_the_semiconductors": 30, "structure_from_the_learned_potential": {"lattice_angstrom": [[-8.029, 0.0, 0.0], [-4.015, -11.333, 0.0], [-3.712, -2.716, 46.36]], "species": ["Sb", "Sb", "Sb", "Sb", "Sb", "Sb", "Sb", "Sb", "Al", "Al", "Al", "Al", "As", "As", "As", "As", "As", "As", "As", "As", "Ga", "Ga", "Ga", "Ga", "Al", "Al", "Al", "Al", "As", "As", "As", "As", "Ga", "As", "Ga", "As", "Ga", "As", "Ga", "As", "Al", "Al", "Al", "Al", "As", "As", "As", "As", "Ga", "As", "Ga", "As", "Ga", "As", "Ga", "As", "Al", "Al", "Al", "Al", "As", "As", "As", "As", "Ga", "As", "Ga", "As", "Ga", "As", "Ga", "As", "Al", "Al", "Al", "Al", "As", "As", "As", "As", "Ga", "As", "Ga", "As", "Ga", "As", "Ga", "As", "As", "As", "As", "As", "Al", "Al", "Al", "Al", "Ga", "Ga", "Ga", "Ga", "As", "As", "As", "As", "As", "Al", "As", "As", "Al", "As", "Al", "Al", "As", "Ga", "As", "As", "Ga", "As", "Ga", "Ga", "Sb", "Sb", "Sb", "Sb", "Sb", "Sb", "Sb", "Sb", "Sb", "Sb", "Sb", "Sb", "Sb", "Sb", "Sb", "Sb", "Sb", "Sb", "Sb", "Sb", "Sb", "Sb", "Sb", "Sb", "Sb", "Sb", "Sb", "Sb", "Sb", "Sb", "Sb", "Sb", "Sb", "Sb", "Sb", "Sb", "Sb"], "cartesian_positions_angstrom": [[-5.975, -9.679, -14.524], [-6.017, -3.984, -14.505], [-10.065, -9.661, -14.506], [-1.986, -3.979, -14.515], [-8.019, -5.999, -14.506], [-4.017, -0.302, -14.499], [-4.003, -5.981, -14.449], [-8.012, -0.386, -14.438], [-6.014, -8.532, -12.08], [-10.033, -8.53, -12.066], [-6.019, -2.863, -12.06], [-1.999, -2.861, -12.065], [-8.023, -7.103, -12.027], [-4.01, -1.421, -12.042], [-4.009, -7.09, -12.0], [-8.023, -1.438, -11.961], [-6.016, -9.911, -10.052], [-6.018, -4.251, -10.044], [-10.033, -9.914, -10.045], [-2.003, -4.252, -10.048], [-8.024, -5.667, -10.036], [-4.009, 0.013, -10.042], [-4.011, -5.654, -10.015], [-8.026, 0.013, -9.999], [-6.018, -2.838, -8.03], [-6.025, -8.506, -8.032], [-2.008, -2.841, -8.032], [-10.031, -8.505, -8.029], [-4.012, -1.426, -8.04], [-8.028, -7.093, -8.031], [-4.013, -7.1, -8.028], [-8.029, -1.434, -8.017], [-8.029, -5.667, -6.022], [-10.037, -9.911, -6.022], [-4.015, -5.667, -6.022], [-6.022, -9.911, -6.022], [-4.015, 0.0, -6.022], [-6.022, -4.245, -6.022], [0.0, 0.0, -6.022], [-2.007, -4.245, -6.022], [-10.037, -8.5, -4.015], [-6.022, -8.5, -4.015], [-6.022, -2.833, -4.015], [-2.007, -2.833, -4.015], [-8.029, -7.089, -4.015], [-4.015, -7.089, -4.015], [-4.015, -1.422, -4.015], [-8.029, -1.422, -4.015], [-8.029, -5.667, -2.007], [-10.037, -9.911, -2.007], [-4.015, -5.667, -2.007], [-6.022, -9.911, -2.007], [-4.015, 0.0, -2.007], [-6.022, -4.245, -2.007], [0.0, 0.0, -2.007], [-2.007, -4.245, -2.007], [-10.037, -8.5, 0.0], [-6.022, -8.5, 0.0], [-6.022, -2.833, 0.0], [-2.007, -2.833, 0.0], [-8.029, -7.089, 0.0], [-4.015, -7.089, 0.0], [-4.015, -1.422, 0.0], [-8.029, -1.422, 0.0], [-8.029, -5.667, 2.007], [-10.037, -9.911, 2.007], [-4.015, -5.667, 2.007], [-6.022, -9.911, 2.007], [-4.015, 0.0, 2.007], [-6.022, -4.245, 2.007], [0.0, 0.0, 2.007], [-2.007, -4.245, 2.007], [-10.037, -8.5, 4.015], [-6.022, -8.5, 4.015], [-6.022, -2.833, 4.015], [-2.007, -2.833, 4.015], [-8.029, -7.089, 4.015], [-4.015, -7.089, 4.015], [-4.015, -1.422, 4.015], [-8.029, -1.422, 4.015], [-8.029, -5.667, 6.022], [-10.037, -9.911, 6.022], [-4.015, -5.667, 6.022], [-6.022, -9.911, 6.022], [-4.015, 0.0, 6.022], [-6.022, -4.245, 6.022], [0.0, 0.0, 6.022], [-2.007, -4.245, 6.022], [-4.015, -1.427, 8.023], [-8.033, -7.101, 8.03], [-4.017, -7.094, 8.031], [-8.035, -1.418, 8.046], [-6.028, -2.828, 8.017], [-10.042, -8.504, 8.024], [-6.02, -8.502, 8.03], [-2.01, -2.843, 8.036], [-4.007, 0.02, 10.006], [-8.037, -5.683, 10.034], [-4.04, -5.694, 10.051], [-8.02, 0.006, 10.061], [-6.039, -4.267, 10.005], [-2.023, -4.273, 10.049], [-10.026, -9.894, 10.046], [-6.014, -9.904, 10.053], [-4.016, -1.436, 11.976], [-6.002, -2.838, 11.976], [-4.058, -7.134, 12.074], [-8.017, -1.426, 12.071], [-1.996, -2.814, 12.022], [-8.006, -7.046, 12.094], [-10.027, -8.454, 12.04], [-6.085, -8.561, 12.107], [-10.154, -9.925, 13.991], [-3.93, -5.696, 14.053], [-1.928, -4.234, 14.036], [-5.851, -4.14, 14.043], [-4.334, -0.26, 14.105], [-6.255, -10.1, 14.079], [-7.911, -5.603, 14.113], [-0.123, -0.049, 14.119], [-5.172, -2.245, 15.897], [-3.987, -6.912, 16.441], [-9.951, -8.843, 16.443], [-6.062, -8.862, 16.456], [-7.983, -6.76, 16.488], [-1.972, -3.126, 16.478], [-7.936, -1.173, 16.515], [-4.995, -1.086, 19.665], [-5.015, -5.611, 19.679], [-4.961, -10.176, 19.691], [-9.014, -3.379, 19.707], [-9.049, -7.939, 19.75], [-2.332, -1.09, 21.08], [-10.361, -10.209, 21.133], [-6.327, -7.898, 21.088], [-2.358, -5.64, 21.084], [-6.305, -3.322, 21.097], [-7.705, -10.181, 23.35], [-3.714, -7.903, 23.355], [-7.715, -5.659, 23.341], [-3.722, -3.379, 23.346], [-7.702, -1.12, 23.356], [-9.051, -3.391, 24.748], [-5.039, -1.11, 24.76], [-5.039, -10.172, 24.757], [-9.054, -7.905, 24.756], [-5.062, -5.642, 24.759], [-2.375, -1.108, 26.982], [-10.417, -10.184, 27.024], [-6.421, -7.911, 27.024], [-2.367, -5.641, 27.021], [-6.423, -3.374, 27.014], [-7.756, -5.641, 28.46], [-3.726, -3.348, 28.374], [-7.768, -1.121, 28.435], [-7.744, -10.195, 28.418], [-3.735, -7.91, 28.408]]}, "structure_relaxed_in_r2scan": {"lattice_angstrom": [[-8.029, 0.0, 0.0], [-4.015, -11.333, 0.0], [-3.722, -2.725, 46.333]], "species": ["Sb", "Sb", "Sb", "Sb", "Sb", "Sb", "Sb", "Sb", "Al", "Al", "Al", "Al", "As", "As", "As", "As", "As", "As", "As", "As", "Ga", "Ga", "Ga", "Ga", "Al", "Al", "Al", "Al", "As", "As", "As", "As", "Ga", "As", "Ga", "As", "Ga", "As", "Ga", "As", "Al", "Al", "Al", "Al", "As", "As", "As", "As", "Ga", "As", "Ga", "As", "Ga", "As", "Ga", "As", "Al", "Al", "Al", "Al", "As", "As", "As", "As", "Ga", "As", "Ga", "As", "Ga", "As", "Ga", "As", "Al", "Al", "Al", "Al", "As", "As", "As", "As", "Ga", "As", "Ga", "As", "Ga", "As", "Ga", "As", "As", "As", "As", "As", "Al", "Al", "Al", "Al", "Ga", "Ga", "Ga", "Ga", "As", "As", "As", "As", "As", "Al", "As", "As", "Al", "As", "Al", "Al", "As", "Ga", "As", "As", "Ga", "As", "Ga", "Ga", "Sb", "Sb", "Sb", "Sb", "Sb", "Sb", "Sb", "Sb", "Sb", "Sb", "Sb", "Sb", "Sb", "Sb", "Sb", "Sb", "Sb", "Sb", "Sb", "Sb", "Sb", "Sb", "Sb", "Sb", "Sb", "Sb", "Sb", "Sb", "Sb", "Sb", "Sb", "Sb", "Sb", "Sb", "Sb", "Sb", "Sb"], "cartesian_positions_angstrom": [[-5.978, -9.686, -14.534], [-6.028, -4.001, -14.522], [-10.069, -9.673, -14.517], [-1.986, -3.997, -14.526], [-8.024, -6.01, -14.501], [-4.017, -0.299, -14.483], [-4.006, -5.973, -14.43], [-8.016, -0.38, -14.432], [-6.015, -8.543, -12.09], [-10.034, -8.542, -12.078], [-6.021, -2.876, -12.077], [-1.997, -2.873, -12.08], [-8.024, -7.107, -12.023], [-4.011, -1.429, -12.038], [-4.01, -7.097, -11.994], [-8.024, -1.442, -11.961], [-6.018, -9.908, -10.047], [-6.017, -4.246, -10.041], [-10.033, -9.91, -10.041], [-2.005, -4.247, -10.045], [-8.025, -5.661, -10.038], [-4.011, 0.013, -10.042], [-4.012, -5.652, -10.014], [-8.026, 0.017, -10.003], [-6.019, -2.831, -8.033], [-6.024, -8.498, -8.034], [-2.006, -2.833, -8.034], [-10.031, -8.497, -8.032], [-4.012, -1.417, -8.039], [-8.027, -7.082, -8.031], [-4.013, -7.091, -8.026], [-8.028, -1.422, -8.019], [-8.029, -5.667, -6.022], [-10.037, -9.911, -6.022], [-4.015, -5.667, -6.022], [-6.022, -9.911, -6.022], [-4.015, 0.0, -6.022], [-6.022, -4.245, -6.022], [0.0, 0.0, -6.022], [-2.007, -4.245, -6.022], [-10.037, -8.5, -4.015], [-6.022, -8.5, -4.015], [-6.022, -2.833, -4.015], [-2.007, -2.833, -4.015], [-8.029, -7.089, -4.015], [-4.015, -7.089, -4.015], [-4.015, -1.422, -4.015], [-8.029, -1.422, -4.015], [-8.029, -5.667, -2.007], [-10.037, -9.911, -2.007], [-4.015, -5.667, -2.007], [-6.022, -9.911, -2.007], [-4.015, 0.0, -2.007], [-6.022, -4.245, -2.007], [0.0, 0.0, -2.007], [-2.007, -4.245, -2.007], [-10.037, -8.5, 0.0], [-6.022, -8.5, 0.0], [-6.022, -2.833, 0.0], [-2.007, -2.833, 0.0], [-8.029, -7.089, 0.0], [-4.015, -7.089, 0.0], [-4.015, -1.422, 0.0], [-8.029, -1.422, 0.0], [-8.029, -5.667, 2.007], [-10.037, -9.911, 2.007], [-4.015, -5.667, 2.007], [-6.022, -9.911, 2.007], [-4.015, 0.0, 2.007], [-6.022, -4.245, 2.007], [0.0, 0.0, 2.007], [-2.007, -4.245, 2.007], [-10.037, -8.5, 4.015], [-6.022, -8.5, 4.015], [-6.022, -2.833, 4.015], [-2.007, -2.833, 4.015], [-8.029, -7.089, 4.015], [-4.015, -7.089, 4.015], [-4.015, -1.422, 4.015], [-8.029, -1.422, 4.015], [-8.029, -5.667, 6.022], [-10.037, -9.911, 6.022], [-4.015, -5.667, 6.022], [-6.022, -9.911, 6.022], [-4.015, 0.0, 6.022], [-6.022, -4.245, 6.022], [0.0, 0.0, 6.022], [-2.007, -4.245, 6.022], [-4.013, -1.417, 8.025], [-8.032, -7.093, 8.028], [-4.015, -7.085, 8.032], [-8.034, -1.41, 8.046], [-6.026, -2.824, 8.023], [-10.04, -8.5, 8.03], [-6.019, -8.498, 8.037], [-2.009, -2.841, 8.047], [-4.008, 0.028, 10.015], [-8.036, -5.676, 10.037], [-4.037, -5.688, 10.06], [-8.024, 0.007, 10.07], [-6.036, -4.264, 10.006], [-2.021, -4.267, 10.063], [-10.03, -9.89, 10.053], [-6.016, -9.899, 10.058], [-4.015, -1.43, 11.975], [-6.002, -2.839, 11.986], [-4.051, -7.112, 12.083], [-8.014, -1.418, 12.077], [-1.996, -2.814, 12.054], [-8.004, -7.028, 12.091], [-10.023, -8.44, 12.047], [-6.078, -8.544, 12.113], [-10.126, -9.927, 13.981], [-3.949, -5.696, 14.094], [-1.944, -4.236, 14.079], [-5.877, -4.147, 14.051], [-4.312, -0.278, 14.121], [-6.243, -10.098, 14.061], [-7.932, -5.605, 14.125], [-0.103, -0.035, 14.135], [-5.194, -2.275, 15.914], [-3.991, -6.964, 16.461], [-9.941, -8.879, 16.43], [-6.083, -8.892, 16.44], [-7.987, -6.79, 16.486], [-1.982, -3.035, 16.494], [-7.872, -1.165, 16.518], [-5.012, -1.079, 19.63], [-5.036, -5.605, 19.631], [-4.957, -10.185, 19.638], [-9.025, -3.393, 19.63], [-9.054, -7.941, 19.728], [-2.341, -1.094, 21.036], [-10.359, -10.208, 21.148], [-6.322, -7.897, 21.074], [-2.377, -5.638, 21.068], [-6.298, -3.308, 21.101], [-7.708, -10.185, 23.335], [-3.71, -7.906, 23.343], [-7.715, -5.657, 23.329], [-3.732, -3.378, 23.322], [-7.705, -1.122, 23.339], [-9.045, -3.381, 24.736], [-5.03, -1.109, 24.75], [-5.039, -10.172, 24.747], [-9.046, -7.901, 24.746], [-5.053, -5.636, 24.745], [-2.38, -1.113, 26.949], [-10.411, -10.189, 27.0], [-6.419, -7.929, 27.008], [-2.366, -5.637, 26.994], [-6.425, -3.392, 26.978], [-7.738, -5.644, 28.458], [-3.726, -3.35, 28.372], [-7.748, -1.125, 28.418], [-7.735, -10.211, 28.428], [-3.719, -7.91, 28.41]]}}, {"contact_face": "(10-11)", "contact_strains_percent": [6.3, -2.9], "area_angstrom2": 91.0, "formula": "Al28As60Ga33Sb38", "electron_barrier_eV": 0.7, "hole_barrier_eV": 1.04, "interface_energy_J_per_m2": 0.65, "rough_electron_barriers_at_the_semiconductors_upper_and_lower_faces_from_the_field_in_its_middle_eV": [0.57, 0.83], "k_mesh": [4, 2, 1], "largest_force_eV_per_angstrom": 0.066, "relaxation_settled": true, "thickest_mixed_layer_angstrom": 0.0, "contact_atoms": 38, "contact_atoms_over_3.6_angstrom_from_the_semiconductors": 23, "structure_from_the_learned_potential": {"lattice_angstrom": [[-8.029, 0.0, 0.0], [-4.015, -11.333, 0.0], [-0.869, -4.292, 44.988]], "species": ["Sb", "Sb", "Sb", "Sb", "Sb", "Sb", "Sb", "Sb", "Sb", "Ga", "As", "Ga", "As", "Ga", "As", "As", "Ga", "Ga", "Al", "Al", "Al", "As", "As", "Al", "As", "As", "As", "As", "As", "As", "Ga", "Ga", "Ga", "Ga", "Al", "Al", "Al", "Al", "As", "As", "As", "As", "Ga", "As", "Ga", "As", "Ga", "As", "Ga", "As", "Al", "Al", "Al", "Al", "As", "As", "As", "As", "Ga", "As", "Ga", "As", "Ga", "As", "Ga", "As", "Al", "Al", "Al", "Al", "As", "As", "As", "As", "Ga", "As", "Ga", "As", "Ga", "As", "Ga", "As", "Al", "Al", "Al", "Al", "As", "As", "As", "As", "Ga", "As", "Ga", "As", "Ga", "As", "Ga", "As", "As", "As", "As", "As", "Al", "Al", "Al", "Al", "Ga", "Ga", "Ga", "Ga", "As", "As", "As", "As", "As", "As", "As", "As", "Al", "Al", "Al", "Al", "Ga", "As", "Ga", "As", "Ga", "As", "As", "Ga", "Sb", "Sb", "Sb", "Sb", "Sb", "Sb", "Sb", "Sb", "Sb", "Sb", "Sb", "Sb", "Sb", "Sb", "Sb", "Sb", "Sb", "Sb", "Sb", "Sb", "Sb", "Sb", "Sb", "Sb", "Sb", "Sb", "Sb", "Sb", "Sb"], "cartesian_positions_angstrom": [[-3.851, -3.46, -17.951], [-7.806, -5.378, -17.919], [-7.331, -10.536, -17.891], [-8.067, -0.958, -16.66], [-10.031, -8.934, -16.598], [-3.96, -6.828, -16.546], [-6.445, -3.349, -16.434], [-2.818, -1.501, -16.124], [-6.201, -8.534, -16.139], [-8.349, -7.023, -15.877], [-2.094, -4.051, -14.207], [-7.88, -0.079, -14.13], [-9.91, -9.972, -14.092], [-3.948, -5.641, -14.111], [-6.122, -4.377, -14.009], [-5.868, -9.933, -13.928], [-8.269, -5.607, -13.937], [-3.853, -0.028, -13.947], [-2.021, -2.911, -12.082], [-6.051, -2.827, -12.076], [-10.008, -8.508, -12.055], [-8.058, -1.444, -12.095], [-3.976, -7.074, -12.096], [-6.003, -8.42, -11.986], [-4.009, -1.467, -12.004], [-8.045, -7.068, -11.986], [-6.008, -4.253, -10.068], [-10.05, -9.922, -10.056], [-6.021, -9.914, -10.042], [-1.987, -4.239, -10.026], [-8.034, -0.017, -10.062], [-3.984, -5.665, -10.055], [-4.024, 0.006, -10.019], [-8.025, -5.667, -9.982], [-6.018, -2.844, -8.043], [-10.044, -8.506, -8.033], [-2.005, -2.83, -8.024], [-6.015, -8.505, -8.023], [-8.024, -1.427, -8.044], [-4.015, -7.088, -8.044], [-4.016, -1.426, -8.027], [-8.027, -7.108, -8.008], [-8.029, -5.667, -6.022], [-10.037, -9.911, -6.022], [-4.015, -5.667, -6.022], [-6.022, -9.911, -6.022], [-4.015, 0.0, -6.022], [-6.022, -4.245, -6.022], [0.0, 0.0, -6.022], [-2.007, -4.245, -6.022], [-10.037, -8.5, -4.015], [-6.022, -8.5, -4.015], [-6.022, -2.833, -4.015], [-2.007, -2.833, -4.015], [-8.029, -7.089, -4.015], [-4.015, -7.089, -4.015], [-4.015, -1.422, -4.015], [-8.029, -1.422, -4.015], [-8.029, -5.667, -2.007], [-10.037, -9.911, -2.007], [-4.015, -5.667, -2.007], [-6.022, -9.911, -2.007], [-4.015, 0.0, -2.007], [-6.022, -4.245, -2.007], [0.0, 0.0, -2.007], [-2.007, -4.245, -2.007], [-10.037, -8.5, 0.0], [-6.022, -8.5, 0.0], [-6.022, -2.833, 0.0], [-2.007, -2.833, 0.0], [-8.029, -7.089, 0.0], [-4.015, -7.089, 0.0], [-4.015, -1.422, 0.0], [-8.029, -1.422, 0.0], [-8.029, -5.667, 2.007], [-10.037, -9.911, 2.007], [-4.015, -5.667, 2.007], [-6.022, -9.911, 2.007], [-4.015, 0.0, 2.007], [-6.022, -4.245, 2.007], [0.0, 0.0, 2.007], [-2.007, -4.245, 2.007], [-10.037, -8.5, 4.015], [-6.022, -8.5, 4.015], [-6.022, -2.833, 4.015], [-2.007, -2.833, 4.015], [-8.029, -7.089, 4.015], [-4.015, -7.089, 4.015], [-4.015, -1.422, 4.015], [-8.029, -1.422, 4.015], [-8.029, -5.667, 6.022], [-10.037, -9.911, 6.022], [-4.015, -5.667, 6.022], [-6.022, -9.911, 6.022], [-4.015, 0.0, 6.022], [-6.022, -4.245, 6.022], [0.0, 0.0, 6.022], [-2.007, -4.245, 6.022], [-4.018, -7.102, 8.025], [-8.03, -1.424, 8.036], [-4.019, -1.426, 8.037], [-8.032, -7.096, 8.036], [-2.01, -2.832, 8.023], [-6.028, -8.506, 8.025], [-6.025, -2.836, 8.029], [-10.037, -8.507, 8.028], [-4.018, -5.67, 10.006], [-8.032, -0.001, 10.033], [-8.033, -5.666, 10.028], [-4.021, -0.009, 10.04], [-2.01, -4.256, 10.032], [-6.028, -9.92, 10.042], [-6.026, -4.255, 10.048], [-10.038, -9.915, 10.053], [-4.021, -7.098, 12.021], [-8.042, -1.432, 12.044], [-4.024, -1.459, 12.045], [-8.034, -7.078, 12.058], [-6.042, -8.482, 12.02], [-2.01, -2.839, 12.024], [-6.042, -2.829, 12.04], [-10.026, -8.485, 12.042], [-4.03, -5.597, 13.938], [-6.043, -9.969, 13.975], [-8.027, -0.059, 14.067], [-10.008, -9.973, 14.01], [-4.002, -0.122, 14.084], [-1.988, -4.251, 14.044], [-6.069, -4.242, 14.073], [-8.05, -5.758, 14.119], [-4.095, -7.157, 16.145], [-8.018, -1.081, 16.503], [-6.184, -9.034, 16.476], [-6.03, -3.112, 16.528], [-1.932, -3.163, 16.528], [-3.964, -1.171, 16.548], [-9.983, -8.988, 16.501], [-8.068, -6.868, 16.551], [-3.795, -5.446, 18.391], [-2.227, -3.018, 20.164], [-6.187, -0.983, 20.083], [-6.158, -10.062, 20.145], [-10.465, -7.466, 20.016], [-6.18, -5.521, 20.13], [-4.98, -7.788, 21.616], [-9.209, -5.335, 21.555], [-4.964, -3.24, 21.608], [-0.731, -0.937, 21.613], [-8.787, -10.198, 21.536], [-7.324, -3.153, 23.724], [-3.641, -0.806, 23.602], [-3.419, -9.97, 23.681], [-7.483, -7.666, 23.647], [-3.469, -5.407, 23.613], [-10.217, -7.78, 25.15], [-6.106, -5.61, 25.222], [-2.198, -3.218, 24.97], [-6.167, -0.874, 25.117], [-6.346, -9.93, 25.115]]}, "structure_relaxed_in_r2scan": {"lattice_angstrom": [[-8.029, 0.0, 0.0], [-4.015, -11.333, 0.0], [-1.032, -4.247, 44.976]], "species": ["Sb", "Sb", "Sb", "Sb", "Sb", "Sb", "Sb", "Sb", "Sb", "Ga", "As", "Ga", "As", "Ga", "As", "As", "Ga", "Ga", "Al", "Al", "Al", "As", "As", "Al", "As", "As", "As", "As", "As", "As", "Ga", "Ga", "Ga", "Ga", "Al", "Al", "Al", "Al", "As", "As", "As", "As", "Ga", "As", "Ga", "As", "Ga", "As", "Ga", "As", "Al", "Al", "Al", "Al", "As", "As", "As", "As", "Ga", "As", "Ga", "As", "Ga", "As", "Ga", "As", "Al", "Al", "Al", "Al", "As", "As", "As", "As", "Ga", "As", "Ga", "As", "Ga", "As", "Ga", "As", "Al", "Al", "Al", "Al", "As", "As", "As", "As", "Ga", "As", "Ga", "As", "Ga", "As", "Ga", "As", "As", "As", "As", "As", "Al", "Al", "Al", "Al", "Ga", "Ga", "Ga", "Ga", "As", "As", "As", "As", "As", "As", "As", "As", "Al", "Al", "Al", "Al", "Ga", "As", "Ga", "As", "Ga", "As", "As", "Ga", "Sb", "Sb", "Sb", "Sb", "Sb", "Sb", "Sb", "Sb", "Sb", "Sb", "Sb", "Sb", "Sb", "Sb", "Sb", "Sb", "Sb", "Sb", "Sb", "Sb", "Sb", "Sb", "Sb", "Sb", "Sb", "Sb", "Sb", "Sb", "Sb"], "cartesian_positions_angstrom": [[-3.68, -3.462, -18.071], [-7.709, -5.312, -17.911], [-7.35, -10.499, -17.921], [-8.094, -0.98, -16.62], [-10.03, -8.907, -16.592], [-3.954, -6.826, -16.537], [-6.364, -3.29, -16.392], [-2.847, -1.462, -16.181], [-6.172, -8.547, -16.135], [-8.313, -7.014, -15.925], [-2.122, -4.039, -14.223], [-7.912, -0.071, -14.107], [-9.932, -9.967, -14.087], [-3.98, -5.622, -14.104], [-6.157, -4.384, -13.985], [-5.904, -9.941, -13.915], [-8.306, -5.626, -13.974], [-3.886, -0.036, -13.969], [-2.045, -2.911, -12.095], [-6.065, -2.826, -12.074], [-10.014, -8.508, -12.056], [-8.076, -1.445, -12.07], [-3.988, -7.074, -12.089], [-6.025, -8.416, -11.987], [-4.027, -1.457, -11.999], [-8.06, -7.061, -11.984], [-6.016, -4.256, -10.06], [-10.063, -9.921, -10.05], [-6.029, -9.912, -10.036], [-2.002, -4.242, -10.028], [-8.045, -0.017, -10.061], [-3.994, -5.669, -10.058], [-4.033, 0.015, -10.029], [-8.035, -5.665, -9.991], [-6.021, -2.84, -8.046], [-10.047, -8.502, -8.036], [-2.011, -2.829, -8.031], [-6.02, -8.5, -8.026], [-8.03, -1.422, -8.036], [-4.018, -7.082, -8.037], [-4.019, -1.416, -8.028], [-8.033, -7.097, -8.005], [-8.029, -5.667, -6.022], [-10.037, -9.911, -6.022], [-4.015, -5.667, -6.022], [-6.022, -9.911, -6.022], [-4.015, 0.0, -6.022], [-6.022, -4.245, -6.022], [0.0, 0.0, -6.022], [-2.007, -4.245, -6.022], [-10.037, -8.5, -4.015], [-6.022, -8.5, -4.015], [-6.022, -2.833, -4.015], [-2.007, -2.833, -4.015], [-8.029, -7.089, -4.015], [-4.015, -7.089, -4.015], [-4.015, -1.422, -4.015], [-8.029, -1.422, -4.015], [-8.029, -5.667, -2.007], [-10.037, -9.911, -2.007], [-4.015, -5.667, -2.007], [-6.022, -9.911, -2.007], [-4.015, 0.0, -2.007], [-6.022, -4.245, -2.007], [0.0, 0.0, -2.007], [-2.007, -4.245, -2.007], [-10.037, -8.5, 0.0], [-6.022, -8.5, 0.0], [-6.022, -2.833, 0.0], [-2.007, -2.833, 0.0], [-8.029, -7.089, 0.0], [-4.015, -7.089, 0.0], [-4.015, -1.422, 0.0], [-8.029, -1.422, 0.0], [-8.029, -5.667, 2.007], [-10.037, -9.911, 2.007], [-4.015, -5.667, 2.007], [-6.022, -9.911, 2.007], [-4.015, 0.0, 2.007], [-6.022, -4.245, 2.007], [0.0, 0.0, 2.007], [-2.007, -4.245, 2.007], [-10.037, -8.5, 4.015], [-6.022, -8.5, 4.015], [-6.022, -2.833, 4.015], [-2.007, -2.833, 4.015], [-8.029, -7.089, 4.015], [-4.015, -7.089, 4.015], [-4.015, -1.422, 4.015], [-8.029, -1.422, 4.015], [-8.029, -5.667, 6.022], [-10.037, -9.911, 6.022], [-4.015, -5.667, 6.022], [-6.022, -9.911, 6.022], [-4.015, 0.0, 6.022], [-6.022, -4.245, 6.022], [0.0, 0.0, 6.022], [-2.007, -4.245, 6.022], [-4.017, -7.091, 8.028], [-8.03, -1.416, 8.035], [-4.019, -1.416, 8.035], [-8.032, -7.088, 8.034], [-2.009, -2.83, 8.03], [-6.026, -8.504, 8.032], [-6.025, -2.834, 8.035], [-10.038, -8.505, 8.037], [-4.017, -5.665, 10.024], [-8.034, 0.0, 10.047], [-8.034, -5.663, 10.036], [-4.021, -0.001, 10.047], [-2.01, -4.249, 10.037], [-6.027, -9.915, 10.047], [-6.027, -4.25, 10.05], [-10.042, -9.91, 10.062], [-4.02, -7.084, 12.035], [-8.042, -1.423, 12.05], [-4.024, -1.449, 12.037], [-8.03, -7.068, 12.055], [-6.04, -8.479, 12.039], [-2.012, -2.841, 12.046], [-6.041, -2.826, 12.053], [-10.025, -8.478, 12.066], [-4.027, -5.61, 13.988], [-6.05, -9.971, 13.982], [-8.034, -0.054, 14.091], [-10.016, -9.967, 14.024], [-4.01, -0.129, 14.097], [-1.988, -4.25, 14.06], [-6.066, -4.239, 14.079], [-8.049, -5.746, 14.126], [-4.108, -7.167, 16.186], [-8.008, -1.048, 16.534], [-6.21, -9.042, 16.493], [-6.04, -3.111, 16.532], [-1.898, -3.15, 16.566], [-3.956, -1.182, 16.555], [-9.973, -8.977, 16.518], [-8.065, -6.861, 16.556], [-3.746, -5.445, 18.412], [-2.156, -2.983, 20.078], [-6.108, -0.994, 20.007], [-6.166, -10.046, 20.095], [-10.408, -7.46, 19.998], [-6.179, -5.498, 20.02], [-5.03, -7.796, 21.566], [-9.229, -5.296, 21.484], [-4.986, -3.3, 21.588], [-0.641, -0.96, 21.548], [-8.767, -10.244, 21.461], [-7.308, -3.07, 23.529], [-3.593, -0.841, 23.638], [-3.483, -9.974, 23.677], [-7.381, -7.674, 23.593], [-3.484, -5.359, 23.558], [-10.296, -7.786, 25.143], [-6.065, -5.646, 25.148], [-2.242, -3.241, 25.069], [-6.183, -0.9, 25.043], [-6.377, -9.94, 25.167]]}}, {"contact_face": "(10-11)", "contact_strains_percent": [6.7, 0.8], "area_angstrom2": 113.8, "formula": "Al35As75Ga42Sb48", "electron_barrier_eV": 0.72, "hole_barrier_eV": 1.02, "interface_energy_J_per_m2": 0.75, "k_mesh": [4, 2, 1], "largest_force_eV_per_angstrom": 0.079, "relaxation_settled": true, "thickest_mixed_layer_angstrom": 1.0, "contact_atoms": 48, "contact_atoms_over_3.6_angstrom_from_the_semiconductors": 29, "structure_from_the_learned_potential": {"lattice_angstrom": [[-8.029, 5.667, 0.0], [-4.015, -11.333, 0.0], [-1.332, -2.876, 44.819]], "species": ["Sb", "Sb", "Sb", "Sb", "Sb", "Sb", "Sb", "Sb", "Sb", "Sb", "Ga", "Sb", "Sb", "Sb", "Ga", "As", "Ga", "As", "As", "Ga", "As", "Ga", "As", "Ga", "As", "Al", "Al", "As", "Al", "As", "Al", "Al", "As", "As", "As", "As", "As", "As", "Ga", "Ga", "Ga", "As", "Ga", "Ga", "Al", "Al", "Al", "Al", "Al", "As", "As", "As", "As", "As", "Ga", "As", "Ga", "As", "Ga", "As", "Ga", "As", "Ga", "As", "Al", "Al", "Al", "Al", "Al", "As", "As", "As", "As", "As", "Ga", "As", "Ga", "As", "Ga", "As", "Ga", "As", "Ga", "As", "Al", "Al", "Al", "Al", "Al", "As", "As", "As", "As", "As", "Ga", "As", "Ga", "As", "Ga", "As", "Ga", "As", "Ga", "As", "Al", "Al", "Al", "Al", "Al", "As", "As", "As", "As", "As", "Ga", "As", "Ga", "As", "Ga", "As", "Ga", "As", "Ga", "As", "As", "As", "As", "As", "As", "Al", "Al", "Al", "Al", "Al", "Ga", "Ga", "Ga", "Ga", "Ga", "As", "As", "As", "As", "As", "As", "As", "As", "Al", "As", "Al", "Al", "As", "Al", "Al", "Ga", "Ga", "As", "As", "As", "As", "Ga", "As", "Ga", "Ga", "Sb", "Ga", "Sb", "Sb", "Sb", "Sb", "Sb", "Sb", "Sb", "Sb", "Sb", "Sb", "Sb", "Sb", "Sb", "Sb", "Sb", "Sb", "Sb", "Sb", "Sb", "Sb", "Sb", "Sb", "Sb", "Sb", "Sb", "Sb", "Sb", "Sb", "Sb", "Sb", "Sb", "Sb", "Sb", "Sb"], "cartesian_positions_angstrom": [[-1.884, -2.921, -18.606], [-9.867, -1.357, -17.948], [-5.514, -9.793, -18.193], [-5.61, -5.086, -18.068], [-5.453, 0.056, -18.08], [-6.167, 4.43, -18.035], [-0.68, -0.709, -16.655], [-8.846, -3.743, -16.709], [-8.62, 0.959, -16.754], [-4.396, -7.155, -16.504], [-5.436, 2.266, -16.541], [-4.089, -1.645, -16.245], [-7.223, -7.834, -15.639], [-6.785, -2.273, -15.403], [-3.984, -5.706, -14.239], [-9.893, -4.274, -14.201], [-0.058, 0.268, -14.261], [-1.867, -4.449, -14.289], [-6.025, 1.47, -14.15], [-4.076, -0.012, -14.063], [-2.199, 1.597, -13.992], [-7.977, -5.872, -13.908], [-6.058, -4.307, -13.86], [-7.845, -0.152, -13.842], [-8.045, 4.354, -12.262], [-1.943, -2.849, -12.248], [-10.015, -2.838, -12.12], [-4.013, -7.085, -12.148], [-6.06, 2.871, -12.113], [-3.986, -1.475, -12.085], [-6.052, -8.462, -11.931], [-5.979, -2.887, -11.876], [-8.066, -7.105, -11.844], [-7.988, -1.499, -11.856], [-1.987, -4.206, -10.143], [-10.067, -4.235, -10.083], [-6.036, 1.424, -10.099], [-1.994, 1.398, -10.006], [-8.036, 5.631, -10.098], [-3.961, -5.688, -10.08], [-4.009, -0.01, -10.069], [-5.988, -4.304, -9.933], [-8.057, -5.629, -9.924], [-8.041, 0.025, -9.951], [-2.01, -2.84, -8.063], [-10.049, -2.844, -8.038], [-6.025, 2.81, -8.05], [-6.01, -8.496, -8.017], [-6.004, -2.821, -7.996], [-8.025, 4.231, -8.066], [-3.999, -7.085, -8.049], [-4.008, -1.412, -8.043], [-8.039, -7.112, -7.989], [-8.035, -1.438, -7.999], [-8.029, -5.667, -6.022], [-6.022, 1.422, -6.022], [-8.029, 0.0, -6.022], [-10.037, -4.245, -6.022], [-4.015, -5.667, -6.022], [-6.022, -9.911, -6.022], [-4.015, 0.0, -6.022], [-6.022, -4.245, -6.022], [0.0, 0.0, -6.022], [-2.007, -4.245, -6.022], [-6.022, 2.833, -4.015], [-10.037, -2.833, -4.015], [-6.022, -8.5, -4.015], [-6.022, -2.833, -4.015], [-2.007, -2.833, -4.015], [-8.029, -7.089, -4.015], [-8.029, -1.422, -4.015], [-4.015, -7.089, -4.015], [-4.015, -1.422, -4.015], [-8.029, 4.245, -4.015], [-8.029, -5.667, -2.007], [-6.022, 1.422, -2.007], [-8.029, 0.0, -2.007], [-10.037, -4.245, -2.007], [-4.015, -5.667, -2.007], [-6.022, -9.911, -2.007], [-4.015, 0.0, -2.007], [-6.022, -4.245, -2.007], [0.0, 0.0, -2.007], [-2.007, -4.245, -2.007], [-6.022, 2.833, 0.0], [-10.037, -2.833, 0.0], [-6.022, -8.5, 0.0], [-6.022, -2.833, 0.0], [-2.007, -2.833, 0.0], [-8.029, -7.089, 0.0], [-8.029, -1.422, 0.0], [-4.015, -7.089, 0.0], [-4.015, -1.422, 0.0], [-8.029, 4.245, 0.0], [-8.029, -5.667, 2.007], [-6.022, 1.422, 2.007], [-8.029, 0.0, 2.007], [-10.037, -4.245, 2.007], [-4.015, -5.667, 2.007], [-6.022, -9.911, 2.007], [-4.015, 0.0, 2.007], [-6.022, -4.245, 2.007], [0.0, 0.0, 2.007], [-2.007, -4.245, 2.007], [-6.022, 2.833, 4.015], [-10.037, -2.833, 4.015], [-6.022, -8.5, 4.015], [-6.022, -2.833, 4.015], [-2.007, -2.833, 4.015], [-8.029, -7.089, 4.015], [-8.029, -1.422, 4.015], [-4.015, -7.089, 4.015], [-4.015, -1.422, 4.015], [-8.029, 4.245, 4.015], [-8.029, -5.667, 6.022], [-6.022, 1.422, 6.022], [-8.029, 0.0, 6.022], [-10.037, -4.245, 6.022], [-4.015, -5.667, 6.022], [-6.022, -9.911, 6.022], [-4.015, 0.0, 6.022], [-6.022, -4.245, 6.022], [0.0, 0.0, 6.022], [-2.007, -4.245, 6.022], [-8.031, -7.092, 8.033], [-8.034, 4.238, 8.033], [-8.033, -1.43, 8.03], [-4.019, -7.094, 8.04], [-4.019, -1.426, 8.04], [-6.027, -8.503, 8.027], [-10.041, -2.836, 8.024], [-6.023, 2.835, 8.017], [-2.014, -2.836, 8.025], [-6.024, -2.838, 8.03], [-8.027, -5.666, 10.031], [-8.037, 5.671, 10.022], [-8.031, 0.0, 10.023], [-4.024, -5.67, 10.042], [-4.022, -0.009, 10.047], [-6.024, 1.416, 10.025], [-10.041, -4.252, 10.037], [-2.013, 1.416, 10.046], [-6.024, -4.245, 10.053], [-2.013, -4.251, 10.044], [-8.026, -7.109, 12.036], [-8.043, 4.244, 12.036], [-8.032, -1.432, 12.031], [-10.034, -2.814, 12.016], [-4.012, -7.082, 12.074], [-2.027, -2.805, 12.016], [-6.036, 2.86, 11.991], [-4.041, -1.431, 12.075], [-6.015, -8.491, 12.035], [-6.036, -2.863, 12.078], [-8.002, -5.759, 14.071], [-7.999, 5.636, 14.04], [-2.014, -4.284, 13.997], [-9.992, -4.298, 13.971], [-2.005, 1.379, 14.019], [-6.062, 1.38, 13.941], [-4.055, -5.713, 14.116], [-6.04, -4.269, 14.108], [-8.033, -0.103, 14.084], [-4.047, -0.04, 14.1], [-2.052, -2.738, 16.18], [-6.096, -2.998, 16.228], [-8.074, -7.015, 16.443], [-7.858, 4.608, 16.49], [-5.97, -8.922, 16.479], [-9.957, -3.291, 16.428], [-3.928, -6.92, 16.488], [-6.102, 2.346, 16.404], [-8.024, -1.229, 16.469], [-4.252, -1.091, 16.538], [-6.025, -4.977, 18.127], [-1.916, -4.257, 18.624], [-4.37, 1.395, 19.68], [-8.523, 3.215, 20.41], [-8.617, -1.088, 19.981], [-8.356, -5.267, 19.815], [-4.31, -3.797, 20.064], [-4.498, -8.127, 20.006], [-11.525, -4.678, 21.538], [-7.296, -7.618, 21.284], [-3.426, -0.738, 21.424], [-3.137, -6.106, 21.517], [-6.847, 1.034, 21.086], [-7.517, -3.121, 21.694], [-5.641, -0.92, 23.284], [-1.821, -3.281, 23.021], [-9.798, -3.284, 23.43], [-5.576, 3.582, 23.33], [-6.0, -5.518, 23.381], [-1.878, 0.94, 23.272], [-0.626, -1.246, 24.729], [-4.622, 1.54, 25.098], [-4.559, -3.088, 24.841], [-4.854, -7.746, 24.802], [-8.789, 0.095, 24.624], [-8.553, -5.504, 24.854]]}, "structure_relaxed_in_r2scan": {"lattice_angstrom": [[-8.029, 5.667, 0.0], [-4.015, -11.333, 0.0], [-1.326, -2.825, 44.857]], "species": ["Sb", "Sb", "Sb", "Sb", "Sb", "Sb", "Sb", "Sb", "Sb", "Sb", "Ga", "Sb", "Sb", "Sb", "Ga", "As", "Ga", "As", "As", "Ga", "As", "Ga", "As", "Ga", "As", "Al", "Al", "As", "Al", "As", "Al", "Al", "As", "As", "As", "As", "As", "As", "Ga", "Ga", "Ga", "As", "Ga", "Ga", "Al", "Al", "Al", "Al", "Al", "As", "As", "As", "As", "As", "Ga", "As", "Ga", "As", "Ga", "As", "Ga", "As", "Ga", "As", "Al", "Al", "Al", "Al", "Al", "As", "As", "As", "As", "As", "Ga", "As", "Ga", "As", "Ga", "As", "Ga", "As", "Ga", "As", "Al", "Al", "Al", "Al", "Al", "As", "As", "As", "As", "As", "Ga", "As", "Ga", "As", "Ga", "As", "Ga", "As", "Ga", "As", "Al", "Al", "Al", "Al", "Al", "As", "As", "As", "As", "As", "Ga", "As", "Ga", "As", "Ga", "As", "Ga", "As", "Ga", "As", "As", "As", "As", "As", "As", "Al", "Al", "Al", "Al", "Al", "Ga", "Ga", "Ga", "Ga", "Ga", "As", "As", "As", "As", "As", "As", "As", "As", "Al", "As", "Al", "Al", "As", "Al", "Al", "Ga", "Ga", "As", "As", "As", "As", "Ga", "As", "Ga", "Ga", "Sb", "Ga", "Sb", "Sb", "Sb", "Sb", "Sb", "Sb", "Sb", "Sb", "Sb", "Sb", "Sb", "Sb", "Sb", "Sb", "Sb", "Sb", "Sb", "Sb", "Sb", "Sb", "Sb", "Sb", "Sb", "Sb", "Sb", "Sb", "Sb", "Sb", "Sb", "Sb", "Sb", "Sb", "Sb", "Sb"], "cartesian_positions_angstrom": [[-1.843, -2.95, -18.737], [-9.836, -1.23, -17.921], [-5.552, -9.856, -18.236], [-5.647, -5.099, -17.984], [-5.314, -0.004, -17.954], [-6.113, 4.388, -18.103], [-0.845, -0.767, -16.648], [-9.0, -3.639, -16.628], [-8.618, 1.038, -16.758], [-4.383, -7.18, -16.519], [-5.37, 2.278, -16.535], [-3.743, -1.58, -16.145], [-7.181, -7.828, -15.598], [-6.768, -2.261, -15.572], [-4.019, -5.679, -14.267], [-9.947, -4.307, -14.179], [-0.123, 0.25, -14.27], [-1.865, -4.465, -14.27], [-6.043, 1.468, -14.169], [-4.079, 0.011, -14.006], [-2.208, 1.612, -13.926], [-7.978, -5.853, -13.911], [-6.085, -4.262, -13.915], [-7.841, -0.237, -13.941], [-8.066, 4.348, -12.246], [-1.951, -2.872, -12.238], [-10.029, -2.837, -12.122], [-4.013, -7.056, -12.143], [-6.068, 2.868, -12.132], [-3.99, -1.472, -12.049], [-6.043, -8.427, -11.9], [-5.996, -2.883, -11.909], [-8.076, -7.09, -11.84], [-7.998, -1.491, -11.878], [-1.99, -4.211, -10.125], [-10.081, -4.23, -10.075], [-6.039, 1.428, -10.1], [-2.001, 1.402, -9.989], [-8.044, 5.633, -10.103], [-3.966, -5.68, -10.082], [-4.014, -0.009, -10.061], [-5.996, -4.297, -9.946], [-8.066, -5.618, -9.931], [-8.039, 0.016, -9.974], [-2.008, -2.836, -8.062], [-10.052, -2.838, -8.039], [-6.027, 2.814, -8.054], [-6.011, -8.49, -8.014], [-6.007, -2.821, -8.004], [-8.026, 4.24, -8.06], [-4.003, -7.075, -8.044], [-4.011, -1.406, -8.032], [-8.04, -7.1, -7.989], [-8.035, -1.431, -8.002], [-8.029, -5.667, -6.022], [-6.022, 1.422, -6.022], [-8.029, 0.0, -6.022], [-10.037, -4.245, -6.022], [-4.015, -5.667, -6.022], [-6.022, -9.911, -6.022], [-4.015, 0.0, -6.022], [-6.022, -4.245, -6.022], [0.0, 0.0, -6.022], [-2.007, -4.245, -6.022], [-6.022, 2.833, -4.015], [-10.037, -2.833, -4.015], [-6.022, -8.5, -4.015], [-6.022, -2.833, -4.015], [-2.007, -2.833, -4.015], [-8.029, -7.089, -4.015], [-8.029, -1.422, -4.015], [-4.015, -7.089, -4.015], [-4.015, -1.422, -4.015], [-8.029, 4.245, -4.015], [-8.029, -5.667, -2.007], [-6.022, 1.422, -2.007], [-8.029, 0.0, -2.007], [-10.037, -4.245, -2.007], [-4.015, -5.667, -2.007], [-6.022, -9.911, -2.007], [-4.015, 0.0, -2.007], [-6.022, -4.245, -2.007], [0.0, 0.0, -2.007], [-2.007, -4.245, -2.007], [-6.022, 2.833, 0.0], [-10.037, -2.833, 0.0], [-6.022, -8.5, 0.0], [-6.022, -2.833, 0.0], [-2.007, -2.833, 0.0], [-8.029, -7.089, 0.0], [-8.029, -1.422, 0.0], [-4.015, -7.089, 0.0], [-4.015, -1.422, 0.0], [-8.029, 4.245, 0.0], [-8.029, -5.667, 2.007], [-6.022, 1.422, 2.007], [-8.029, 0.0, 2.007], [-10.037, -4.245, 2.007], [-4.015, -5.667, 2.007], [-6.022, -9.911, 2.007], [-4.015, 0.0, 2.007], [-6.022, -4.245, 2.007], [0.0, 0.0, 2.007], [-2.007, -4.245, 2.007], [-6.022, 2.833, 4.015], [-10.037, -2.833, 4.015], [-6.022, -8.5, 4.015], [-6.022, -2.833, 4.015], [-2.007, -2.833, 4.015], [-8.029, -7.089, 4.015], [-8.029, -1.422, 4.015], [-4.015, -7.089, 4.015], [-4.015, -1.422, 4.015], [-8.029, 4.245, 4.015], [-8.029, -5.667, 6.022], [-6.022, 1.422, 6.022], [-8.029, 0.0, 6.022], [-10.037, -4.245, 6.022], [-4.015, -5.667, 6.022], [-6.022, -9.911, 6.022], [-4.015, 0.0, 6.022], [-6.022, -4.245, 6.022], [0.0, 0.0, 6.022], [-2.007, -4.245, 6.022], [-8.026, -7.081, 8.03], [-8.029, 4.245, 8.026], [-8.028, -1.42, 8.024], [-4.015, -7.084, 8.034], [-4.014, -1.416, 8.036], [-6.022, -8.498, 8.03], [-10.037, -2.83, 8.027], [-6.017, 2.839, 8.023], [-2.009, -2.832, 8.03], [-6.019, -2.833, 8.036], [-8.022, -5.657, 10.036], [-8.031, 5.676, 10.023], [-8.025, 0.009, 10.023], [-4.018, -5.663, 10.045], [-4.018, 0.0, 10.05], [-6.02, 1.426, 10.028], [-10.038, -4.246, 10.033], [-2.009, 1.42, 10.04], [-6.019, -4.237, 10.055], [-2.009, -4.245, 10.041], [-8.013, -7.088, 12.032], [-8.031, 4.256, 12.027], [-8.024, -1.424, 12.009], [-10.028, -2.804, 12.018], [-4.007, -7.071, 12.062], [-2.018, -2.795, 12.024], [-6.02, 2.873, 12.007], [-4.031, -1.412, 12.068], [-6.008, -8.482, 12.034], [-6.024, -2.85, 12.089], [-7.979, -5.741, 14.081], [-7.983, 5.652, 14.038], [-2.018, -4.293, 13.974], [-9.975, -4.287, 13.964], [-1.994, 1.389, 14.008], [-6.062, 1.379, 13.94], [-4.063, -5.717, 14.125], [-6.026, -4.24, 14.119], [-8.04, -0.096, 14.065], [-4.038, -0.031, 14.109], [-2.017, -2.789, 16.191], [-6.067, -2.948, 16.25], [-8.057, -6.996, 16.455], [-7.865, 4.593, 16.472], [-5.978, -8.929, 16.472], [-9.969, -3.286, 16.421], [-3.938, -6.936, 16.496], [-6.095, 2.37, 16.393], [-8.04, -1.227, 16.445], [-4.181, -1.102, 16.54], [-6.043, -4.967, 18.09], [-1.864, -4.264, 18.716], [-4.337, 1.392, 19.669], [-8.416, 3.108, 20.581], [-8.734, -1.276, 19.831], [-8.354, -5.23, 19.814], [-4.318, -3.805, 20.049], [-4.581, -8.147, 19.992], [-11.544, -4.674, 21.536], [-7.328, -7.571, 21.29], [-3.373, -0.694, 21.455], [-3.283, -6.132, 21.474], [-6.841, 0.777, 20.891], [-7.505, -3.152, 21.697], [-5.585, -0.798, 23.298], [-1.8, -3.291, 23.099], [-9.794, -3.314, 23.41], [-5.601, 3.568, 23.318], [-6.044, -5.55, 23.364], [-1.772, 0.911, 23.298], [-0.594, -1.306, 24.784], [-4.738, 1.596, 25.217], [-4.596, -3.041, 24.839], [-4.958, -7.749, 24.869], [-8.711, 0.078, 24.605], [-8.599, -5.54, 24.809]]}}, {"contact_face": "(10-11)", "contact_strains_percent": [4.4, -1.2], "area_angstrom2": 91.0, "formula": "Al28As60Ga32Sb40", "electron_barrier_eV": 0.81, "hole_barrier_eV": 0.93, "interface_energy_J_per_m2": 0.75, "k_mesh": [4, 2, 1], "largest_force_eV_per_angstrom": 0.086, "relaxation_settled": true, "thickest_mixed_layer_angstrom": 0.0, "contact_atoms": 40, "contact_atoms_over_3.6_angstrom_from_the_semiconductors": 27, "structure_from_the_learned_potential": {"lattice_angstrom": [[-8.029, 0.0, 0.0], [-4.015, -11.333, 0.0], [3.036, -0.616, 45.234]], "species": ["Sb", "Sb", "Sb", "Sb", "Sb", "Sb", "Sb", "Sb", "Sb", "Sb", "Ga", "As", "As", "Ga", "As", "As", "Ga", "Ga", "As", "Al", "Al", "Al", "Al", "As", "As", "As", "As", "As", "As", "Ga", "As", "Ga", "Ga", "Ga", "Al", "Al", "Al", "Al", "As", "As", "As", "As", "Ga", "As", "Ga", "As", "Ga", "As", "Ga", "As", "Al", "Al", "Al", "Al", "As", "As", "As", "As", "Ga", "As", "Ga", "As", "Ga", "As", "Ga", "As", "Al", "Al", "Al", "Al", "As", "As", "As", "As", "Ga", "As", "Ga", "As", "Ga", "As", "Ga", "As", "Al", "Al", "Al", "Al", "As", "As", "As", "As", "Ga", "As", "Ga", "As", "Ga", "As", "Ga", "As", "As", "As", "As", "As", "Al", "Al", "Al", "Al", "Ga", "Ga", "Ga", "Ga", "As", "As", "As", "As", "As", "Al", "As", "As", "As", "Al", "Al", "Al", "As", "Ga", "Ga", "Ga", "Ga", "As", "As", "As", "Sb", "Sb", "Sb", "Sb", "Sb", "Sb", "Sb", "Sb", "Sb", "Sb", "Sb", "Sb", "Sb", "Sb", "Sb", "Sb", "Sb", "Sb", "Sb", "Sb", "Sb", "Sb", "Sb", "Sb", "Sb", "Sb", "Sb", "Sb", "Sb", "Sb"], "cartesian_positions_angstrom": [[-6.904, -5.53, -18.067], [-3.389, -3.441, -17.912], [-7.986, -10.558, -17.754], [-4.189, -6.074, -17.006], [-7.76, -0.832, -16.599], [-8.937, -3.471, -16.455], [-10.079, -8.903, -16.477], [-5.821, -9.174, -16.366], [-4.885, -1.508, -16.174], [-7.848, -7.195, -15.952], [-4.153, -5.451, -14.305], [-6.08, -3.982, -14.192], [-1.944, -4.246, -14.075], [-7.989, -0.111, -14.032], [-10.054, -9.909, -13.971], [-6.073, -10.159, -13.938], [-4.151, -0.14, -13.935], [-7.894, -5.559, -13.8], [-4.04, -7.005, -12.261], [-5.991, -8.5, -12.07], [-1.964, -2.82, -12.051], [-10.067, -8.398, -12.043], [-6.021, -2.921, -12.016], [-7.979, -1.458, -12.009], [-4.025, -1.505, -11.948], [-7.996, -7.108, -11.949], [-10.043, -9.881, -10.068], [-2.007, -4.269, -10.066], [-5.997, -9.9, -10.052], [-4.026, -5.69, -10.117], [-6.023, -4.277, -9.998], [-8.018, 0.004, -10.027], [-4.009, 0.028, -10.023], [-8.025, -5.679, -9.958], [-2.014, -2.845, -8.044], [-10.047, -8.506, -8.028], [-6.008, -8.501, -8.027], [-6.012, -2.83, -8.02], [-4.01, -7.084, -8.068], [-8.03, -1.431, -8.034], [-4.011, -1.411, -8.031], [-8.031, -7.117, -7.993], [-8.029, -5.667, -6.022], [-10.037, -9.911, -6.022], [-4.015, -5.667, -6.022], [-6.022, -9.911, -6.022], [-4.015, 0.0, -6.022], [-6.022, -4.245, -6.022], [0.0, 0.0, -6.022], [-2.007, -4.245, -6.022], [-10.037, -8.5, -4.015], [-6.022, -8.5, -4.015], [-6.022, -2.833, -4.015], [-2.007, -2.833, -4.015], [-8.029, -7.089, -4.015], [-4.015, -7.089, -4.015], [-4.015, -1.422, -4.015], [-8.029, -1.422, -4.015], [-8.029, -5.667, -2.007], [-10.037, -9.911, -2.007], [-4.015, -5.667, -2.007], [-6.022, -9.911, -2.007], [-4.015, 0.0, -2.007], [-6.022, -4.245, -2.007], [0.0, 0.0, -2.007], [-2.007, -4.245, -2.007], [-10.037, -8.5, 0.0], [-6.022, -8.5, 0.0], [-6.022, -2.833, 0.0], [-2.007, -2.833, 0.0], [-8.029, -7.089, 0.0], [-4.015, -7.089, 0.0], [-4.015, -1.422, 0.0], [-8.029, -1.422, 0.0], [-8.029, -5.667, 2.007], [-10.037, -9.911, 2.007], [-4.015, -5.667, 2.007], [-6.022, -9.911, 2.007], [-4.015, 0.0, 2.007], [-6.022, -4.245, 2.007], [0.0, 0.0, 2.007], [-2.007, -4.245, 2.007], [-10.037, -8.5, 4.015], [-6.022, -8.5, 4.015], [-6.022, -2.833, 4.015], [-2.007, -2.833, 4.015], [-8.029, -7.089, 4.015], [-4.015, -7.089, 4.015], [-4.015, -1.422, 4.015], [-8.029, -1.422, 4.015], [-8.029, -5.667, 6.022], [-10.037, -9.911, 6.022], [-4.015, -5.667, 6.022], [-6.022, -9.911, 6.022], [-4.015, 0.0, 6.022], [-6.022, -4.245, 6.022], [0.0, 0.0, 6.022], [-2.007, -4.245, 6.022], [-4.014, -1.434, 8.023], [-8.035, -1.434, 8.024], [-8.027, -7.091, 8.027], [-4.024, -7.087, 8.041], [-10.041, -8.494, 8.016], [-6.025, -8.503, 8.035], [-2.011, -2.846, 8.036], [-6.024, -2.842, 8.043], [-3.997, -0.004, 10.012], [-8.051, 0.002, 10.01], [-8.026, -5.665, 10.025], [-4.027, -5.676, 10.058], [-10.036, -9.931, 10.001], [-2.012, -4.27, 10.044], [-6.025, -9.889, 10.067], [-6.027, -4.227, 10.09], [-3.975, -1.476, 12.002], [-10.03, -8.468, 11.951], [-8.097, -1.425, 12.017], [-8.025, -7.09, 12.036], [-4.026, -7.12, 12.08], [-6.056, -2.754, 12.078], [-1.997, -2.938, 12.096], [-6.046, -8.549, 12.144], [-10.016, -10.069, 13.809], [-3.849, 0.044, 13.883], [-0.181, 0.127, 13.895], [-8.138, -5.576, 13.952], [-3.873, -5.532, 13.928], [-6.022, -4.291, 14.035], [-1.978, -4.042, 14.294], [-6.067, -9.708, 14.304], [-10.337, -8.823, 16.064], [-7.84, -1.166, 16.211], [-8.104, -7.086, 16.285], [-4.027, -1.365, 16.267], [-4.137, -5.972, 16.628], [-5.896, -3.566, 16.614], [-9.875, -11.076, 17.781], [-5.859, -7.917, 17.929], [-1.847, -1.486, 18.111], [-9.8, -5.76, 18.276], [-7.271, -1.608, 20.204], [-3.146, -3.691, 20.254], [-6.834, -6.142, 20.086], [-10.796, -8.037, 19.92], [-7.108, -10.627, 20.038], [-4.609, -1.352, 21.572], [-8.679, -3.674, 21.712], [-4.273, -6.084, 21.589], [-8.331, -8.194, 21.512], [-4.587, -10.662, 21.534], [-5.706, -3.85, 23.709], [-9.775, -6.103, 23.784], [-5.786, -8.374, 23.752], [-9.72, -10.7, 23.643], [-1.59, -1.446, 23.574], [-3.11, -3.765, 25.103], [-7.078, -5.994, 25.16], [-3.222, -8.321, 25.205], [-7.19, -10.583, 25.097], [-7.085, -1.522, 25.099]]}, "structure_relaxed_in_r2scan": {"lattice_angstrom": [[-8.029, 0.0, 0.0], [-4.015, -11.333, 0.0], [2.948, -0.685, 45.288]], "species": ["Sb", "Sb", "Sb", "Sb", "Sb", "Sb", "Sb", "Sb", "Sb", "Sb", "Ga", "As", "As", "Ga", "As", "As", "Ga", "Ga", "As", "Al", "Al", "Al", "Al", "As", "As", "As", "As", "As", "As", "Ga", "As", "Ga", "Ga", "Ga", "Al", "Al", "Al", "Al", "As", "As", "As", "As", "Ga", "As", "Ga", "As", "Ga", "As", "Ga", "As", "Al", "Al", "Al", "Al", "As", "As", "As", "As", "Ga", "As", "Ga", "As", "Ga", "As", "Ga", "As", "Al", "Al", "Al", "Al", "As", "As", "As", "As", "Ga", "As", "Ga", "As", "Ga", "As", "Ga", "As", "Al", "Al", "Al", "Al", "As", "As", "As", "As", "Ga", "As", "Ga", "As", "Ga", "As", "Ga", "As", "As", "As", "As", "As", "Al", "Al", "Al", "Al", "Ga", "Ga", "Ga", "Ga", "As", "As", "As", "As", "As", "Al", "As", "As", "As", "Al", "Al", "Al", "As", "Ga", "Ga", "Ga", "Ga", "As", "As", "As", "Sb", "Sb", "Sb", "Sb", "Sb", "Sb", "Sb", "Sb", "Sb", "Sb", "Sb", "Sb", "Sb", "Sb", "Sb", "Sb", "Sb", "Sb", "Sb", "Sb", "Sb", "Sb", "Sb", "Sb", "Sb", "Sb", "Sb", "Sb", "Sb", "Sb"], "cartesian_positions_angstrom": [[-6.876, -5.471, -18.085], [-3.323, -3.486, -17.907], [-8.035, -10.559, -17.75], [-4.17, -6.097, -16.978], [-7.742, -0.847, -16.611], [-8.919, -3.479, -16.388], [-10.13, -8.9, -16.482], [-5.829, -9.144, -16.374], [-4.901, -1.527, -16.179], [-7.864, -7.187, -16.004], [-4.152, -5.455, -14.308], [-6.081, -3.988, -14.179], [-1.94, -4.264, -14.037], [-7.995, -0.091, -14.044], [-10.059, -9.904, -13.974], [-6.089, -10.148, -13.953], [-4.161, -0.144, -13.957], [-7.883, -5.588, -13.817], [-4.042, -7.0, -12.249], [-5.992, -8.508, -12.078], [-1.97, -2.812, -12.039], [-10.07, -8.401, -12.05], [-6.027, -2.915, -12.019], [-7.983, -1.444, -12.007], [-4.032, -1.49, -11.943], [-7.997, -7.115, -11.944], [-10.047, -9.883, -10.067], [-2.009, -4.272, -10.057], [-5.999, -9.9, -10.05], [-4.028, -5.69, -10.117], [-6.024, -4.274, -9.996], [-8.02, 0.006, -10.033], [-4.011, 0.034, -10.028], [-8.022, -5.679, -9.968], [-2.013, -2.842, -8.045], [-10.047, -8.504, -8.032], [-6.008, -8.498, -8.031], [-6.013, -2.828, -8.023], [-4.01, -7.077, -8.061], [-8.029, -1.424, -8.032], [-4.011, -1.404, -8.03], [-8.031, -7.109, -7.994], [-8.029, -5.667, -6.022], [-10.037, -9.911, -6.022], [-4.015, -5.667, -6.022], [-6.022, -9.911, -6.022], [-4.015, 0.0, -6.022], [-6.022, -4.245, -6.022], [0.0, 0.0, -6.022], [-2.007, -4.245, -6.022], [-10.037, -8.5, -4.015], [-6.022, -8.5, -4.015], [-6.022, -2.833, -4.015], [-2.007, -2.833, -4.015], [-8.029, -7.089, -4.015], [-4.015, -7.089, -4.015], [-4.015, -1.422, -4.015], [-8.029, -1.422, -4.015], [-8.029, -5.667, -2.007], [-10.037, -9.911, -2.007], [-4.015, -5.667, -2.007], [-6.022, -9.911, -2.007], [-4.015, 0.0, -2.007], [-6.022, -4.245, -2.007], [0.0, 0.0, -2.007], [-2.007, -4.245, -2.007], [-10.037, -8.5, 0.0], [-6.022, -8.5, 0.0], [-6.022, -2.833, 0.0], [-2.007, -2.833, 0.0], [-8.029, -7.089, 0.0], [-4.015, -7.089, 0.0], [-4.015, -1.422, 0.0], [-8.029, -1.422, 0.0], [-8.029, -5.667, 2.007], [-10.037, -9.911, 2.007], [-4.015, -5.667, 2.007], [-6.022, -9.911, 2.007], [-4.015, 0.0, 2.007], [-6.022, -4.245, 2.007], [0.0, 0.0, 2.007], [-2.007, -4.245, 2.007], [-10.037, -8.5, 4.015], [-6.022, -8.5, 4.015], [-6.022, -2.833, 4.015], [-2.007, -2.833, 4.015], [-8.029, -7.089, 4.015], [-4.015, -7.089, 4.015], [-4.015, -1.422, 4.015], [-8.029, -1.422, 4.015], [-8.029, -5.667, 6.022], [-10.037, -9.911, 6.022], [-4.015, -5.667, 6.022], [-6.022, -9.911, 6.022], [-4.015, 0.0, 6.022], [-6.022, -4.245, 6.022], [0.0, 0.0, 6.022], [-2.007, -4.245, 6.022], [-4.013, -1.426, 8.021], [-8.032, -1.429, 8.02], [-8.024, -7.086, 8.023], [-4.021, -7.083, 8.038], [-10.037, -8.494, 8.022], [-6.022, -8.502, 8.035], [-2.01, -2.841, 8.035], [-6.02, -2.841, 8.048], [-3.994, -0.005, 10.022], [-8.047, 0.002, 10.012], [-8.023, -5.66, 10.023], [-4.022, -5.677, 10.064], [-10.033, -9.933, 10.004], [-2.01, -4.27, 10.031], [-6.022, -9.894, 10.056], [-6.022, -4.23, 10.089], [-3.961, -1.471, 12.003], [-10.02, -8.468, 11.965], [-8.087, -1.418, 12.009], [-8.015, -7.083, 12.018], [-4.02, -7.114, 12.079], [-6.045, -2.752, 12.086], [-1.985, -2.941, 12.088], [-6.04, -8.551, 12.135], [-10.002, -10.071, 13.817], [-3.837, 0.051, 13.901], [-0.17, 0.135, 13.897], [-8.132, -5.583, 13.952], [-3.86, -5.55, 13.968], [-6.019, -4.3, 14.025], [-1.962, -4.04, 14.272], [-6.054, -9.698, 14.285], [-10.32, -8.807, 16.07], [-7.862, -1.183, 16.194], [-8.067, -7.101, 16.268], [-4.071, -1.384, 16.283], [-4.111, -5.938, 16.646], [-5.978, -3.566, 16.595], [-9.941, -11.076, 17.759], [-5.818, -7.953, 17.869], [-1.887, -1.572, 18.092], [-9.726, -5.603, 18.192], [-7.279, -1.572, 20.23], [-3.14, -3.704, 20.286], [-6.801, -6.164, 20.03], [-10.722, -7.915, 19.853], [-7.097, -10.628, 20.01], [-4.672, -1.319, 21.614], [-8.69, -3.707, 21.696], [-4.267, -6.089, 21.573], [-8.324, -8.176, 21.477], [-4.582, -10.62, 21.507], [-5.685, -3.835, 23.77], [-9.812, -6.05, 23.826], [-5.832, -8.388, 23.854], [-9.681, -10.759, 23.671], [-1.584, -1.436, 23.552], [-3.088, -3.71, 25.131], [-7.109, -5.978, 25.216], [-3.284, -8.292, 25.287], [-7.203, -10.65, 25.143], [-7.105, -1.526, 25.145]]}}], "notes_on_the_results": {"notes": ["the search could add or remove atoms at the chemical potentials given, as if from a reservoir, and the interface energy includes what that gained; had the two crystals been their only source, with pure elements left over or the alloy's proportions shifted, the same cells would give 0.69 J/m², or less if those elements reacted in turn"]}, "run_times": ["structure search with the learned potential PET-MAD, 7 runs (149 to 210 atoms): 358 to 893 s each on 16 vCPUs (AMD EPYC, Intel Xeon).", "r²SCAN relaxation in our DFT code, 3 runs (157 to 160 atoms): 275 to 646 s each on 16 vCPUs (AMD EPYC, Intel Xeon).", "r²SCAN single point in our DFT code (157 atoms): 385 s on 60 vCPUs (Intel Xeon).", "r²SCAN single point in our DFT code, 3 runs (159 to 200 atoms): 128 to 235 s each on 60 vCPUs (AMD EPYC).", "r²SCAN relaxation in our DFT code (200 atoms): 202 s on 60 vCPUs (AMD EPYC)."]}